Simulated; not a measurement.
{"subject": "A step of wet etching: the Si–C bond of Si(OSiH₃)₃–CH₃, attacked in water by H₂O₂, as an oxidant, with 3 further water molecules", "context": "The cluster is a free molecule that stands for one site of a low-k organosilicate, with no lattice to hold it. The etchant is met in peroxide baths. Clusters and etchants are crossed systematically, so this needn't be a workable etch, and one step's rate isn't a film's etch rate.", "cluster_smiles": "[SiH3]O[Si:1](O[SiH3])(O[SiH3])[CH3:2]", "etchant_smiles": "[OH:3][OH:4]", "numbered_atoms": "1 is the centre, 2 leaves it, and 3 or an atom like it attacks, and parts from 4. Protons on N, O, S and halogens are free to move, so the names are of the starting forms.", "total_charge": 0, "method": {"search": "A learned potential (OrbMol-v2), with a correction for the solvent that we fitted to DFT, searched at random for the complexes, intermediates and saddles, with protons passing directly or by way of the other molecules. It kept only paths on which the named etchant breaks the named bond, though a water may bind the centre too, and which leave the cluster's other bonds whole. So an attack by another of the molecules, on another bond or on a capping group may be faster. Most of that search ran on a quicker network that we taught to copy the potential, which then refined the lowest. All structures are closed shells, so no path by way of radicals, or of the solid's own electrons and holes, was searched.", "structures_and_vibrations": "B3LYP-D4 in PySCF, in a C-PCM continuum of water with SMD's radii (but at least 2 Å for metals), then converged the lowest candidates, followed each saddle downhill to both its ends by relaxations in short steps, and gave the vibrations, by differences of its forces. Its basis is def2-SVP on H to F, and def2-TZVP on heavier atoms without the main groups' f functions, with diffuse functions on N, chalcogens and halogens. Every structure, vibration and energy here is from DFT or beyond. ", "energies": "Final energies are single points by PySCF, in the def2-TZVPD basis with density fitting, in SMD's continuum of water at 25 °C, with SMD18's radii for Br and I and at least 2 Å for each metal. Elements past Kr have def2's scalar-relativistic core potentials, and there is no other relativity, no spin–orbit coupling and no counterpoise correction. The second continuum is C-PCM, with 1.2 times the van der Waals radii (1.32 Å for H, and at least 2.4 Å for metals) and no surface tensions. The values in a vacuum are on the same structures. There most ions with two or more negative charges don't bind their last electrons, which only the basis holds in. CCSD(T) is a composite estimate of its basis limit in a vacuum, with ωB97M-V's solvation energy added: Hartree–Fock in quadruple zeta, MP2's correlation extrapolated from triple and quadruple zeta (both by PySCF), and Psi4's DLPNO-CCSD(T) less its local MP2 in triple zeta, with its normal cut-offs, but for a tight one on pairs and looser ones on triples. The bases are jun-cc-pV(n+d)Z for H, B to F and Al to Cl, cc-pwCVnZ for the d block, and aug-cc-pwCVnZ less its highest diffuse shell for the heavier p block, with core potentials from Cu on. The d block's outer cores and the heavier p block's d shells are correlated, and other cores are frozen. On 14 small reactions of ours, the local approximation was 0.014 eV (0.6% of their mean size) from canonical CCSD(T) on average, and at most 0.04 eV (3%), and bound every complex a little too weakly.", "charges_and_bond_orders": "Charges, Wiberg's bond orders (both in intrinsic atomic orbitals) and frontier levels are ωB97M-V's in SMD. Atoms are numbered by their lines in that point's own structure, and angles are in degrees.", "free_energies": "A free energy adds to each method's energy the zero-point and thermal terms of a rigid rotor and harmonic oscillator, with Grimme's free-rotor entropy for soft modes, at 1 mol/L. Each state is the lowest arrangement that was found for it, with no symmetry number or entropy of conformers, so values are for one bond. Changes of conformer and of hydrogen bonds, the moves of protons away from an intermediate's centre or within the reactants' and products' complexes, and a metal's uptake of water are all taken to be fast.", "barriers_and_rates": "The barrier is the largest rise in free energy along the path, from the separate reactants, their complex, or any intermediate that is reached before that rise's top. B3LYP-D4, with estimated thermal terms, judges which minima off the path are so reached. But where such a minimum seemed deep enough to raise the barrier, and its way in lay within about 30 kJ/mol of that top, ωB97M-V at 25 °C settles it for all methods. Every method's barrier is along the path that is lowest by ωB97M-V, which needn't be its own lowest. Rates are Eyring's, with no tunnelling or recrossing. The continuum is that of pure water at 25 °C at every temperature, which is a rough stand-in for a hot or concentrated bath, and its own entropy is counted in the energy. Bringing molecules together costs a gas's entropy here, so a barrier from the separate reactants probably grows too fast with temperature, by roughly 15 kJ/mol in 100 K, and these rates give no reliable activation energy."}, "known_errors": "These calculations missed their check against measurements, in every method. On 31 measured rates of molecules in water, ωB97M-V's barriers are 13 kJ/mol (17%) off on average, which is over a hundredfold in rate. It orders 49 of 53 clearly different pairs of molecules' rates rightly, but its differences are about as far off as the measured ones are large. Against 19 etch rates of Si, Ge and their compounds, each taken as one site's barrier, it's 27 kJ/mol (30%) off, and orders only 16 of 21 clear pairs rightly, so it doesn't predict selectivities. Its 22 activation energies are 30 kJ/mol (51%) too low on average. No molecule tested an oxidation, fluoride's attack on Si, or any bond of Si or Ge but Si–O, and nothing tested HfO₂, ZrO₂, a low-k film or any III–V compound but AlN. In our oxidations by peroxides, ωB97M-V is on average 14 kJ/mol (about 12% of the barrier) above CCSD(T) at 100 highest saddles whose O–O is over 1.7 Å, by up to 49, but on average level with it at 292 shorter ones. So a barrier with a long O–O is probably too high, and its choice between two mechanisms with unlike O–O lengths is unreliable. The products' complex is the lowest oxidised form that was found, which may lie further steps beyond the last saddle. In our own tests, three new searches in place of the one, with an earlier and less thorough way of following them up, moved 102 barriers by 4 kJ/mol (6%) on average, 13 of them by over 10, and by at most 26. Converging and vibrating the structures again in a triple-zeta basis on every atom moved 21 smaller cases' barriers by 1.2 kJ/mol (1.4%) on average, and by at most 4. The forces leave out the grid's response. Adding it, on a finer grid, moved 34 structures' free energies by 0.3 kJ/mol on average (0.4% of a typical barrier), and by at most 3.", "separate_reactants": {"about": "The zero of every level is the cluster alone at 1 mol/L, and the etchant together with its waters at 1 mol/L, each in the continuum.", "cluster": {"centre": "Si2", "centre's_charge": 1.84, "centre's_neighbours": [{"atoms": "Si2–C1", "group": "CH₃, which leaves", "length_ang": 1.834, "bond_order": 0.82, "charge": -0.93}, {"atoms": "Si2–O3", "group": "O(Si)", "length_ang": 1.637, "bond_order": 0.72, "charge": -1.01, "hydrogen_bonds_accepted": 0, "angle_from_the_leaving_atom": 111}, {"atoms": "Si2–O5", "group": "O(Si)", "length_ang": 1.637, "bond_order": 0.72, "charge": -1.01, "hydrogen_bonds_accepted": 0, "angle_from_the_leaving_atom": 111}, {"atoms": "Si2–O7", "group": "O(Si)", "length_ang": 1.637, "bond_order": 0.72, "charge": -1.01, "hydrogen_bonds_accepted": 0, "angle_from_the_leaving_atom": 111}], "highest_filled_eV": -10.901, "lowest_empty_eV": 0.839}, "etchant_with_its_waters": {"molecules": "H₂O₂ + 3 H₂O", "highest_filled_eV": -10.452}}, "mechanism": "oxidation in several steps", "lowest_path_found": [{"point": "the reactants' complex", "molecules": "Si₄CH₁₂O₃ + H₂O₂ + 3 H₂O", "free_energy_at_25_C_kJ_per_mol": {"ωB97M-V": 34.2, "PBE0-D3(BJ)": 30.9, "r²SCAN-D4": 30.8, "LC-ωPBE-D3(BJ)": 34.9, "ωB97M-V in C-PCM": 34.2}, "energy_without_thermal_terms_by_ωB97M-V_kJ_per_mol": -25.7, "centre": "Si3", "centre's_charge": 1.83, "centre's_neighbours": [{"atoms": "Si3–C8", "group": "CH₃, which leaves", "length_ang": 1.831, "bond_order": 0.83, "charge": -0.93}, {"atoms": "Si3–O2", "group": "O(Si)", "length_ang": 1.651, "bond_order": 0.7, "charge": -0.99, "hydrogen_bonds_accepted": 1, "angle_from_the_leaving_atom": 110}, {"atoms": "Si3–O4", "group": "O(Si)", "length_ang": 1.627, "bond_order": 0.74, "charge": -1.0, "hydrogen_bonds_accepted": 0, "angle_from_the_leaving_atom": 114}, {"atoms": "Si3–O6", "group": "O(Si)", "length_ang": 1.646, "bond_order": 0.71, "charge": -1.0, "hydrogen_bonds_accepted": 1, "angle_from_the_leaving_atom": 111}]}, {"point": "saddle 1", "what": "Between the two ends of its descents, Si3–O9 forms, H29 moves from O13 to O11 and H32 moves from O9 to O13.", "unstable_mode_per_cm": "433i", "that_mode_mostly_changes": ["O13–H29", "O11–H29"], "free_energy_at_25_C_kJ_per_mol": {"ωB97M-V": 104.2, "PBE0-D3(BJ)": 101.6, "r²SCAN-D4": 85.8, "LC-ωPBE-D3(BJ)": 105.2, "ωB97M-V in C-PCM": 111.9}, "energy_without_thermal_terms_by_ωB97M-V_kJ_per_mol": 40.0, "note": "By ωB97M-V, with the thermal terms, it lies under a neighbouring minimum, and so is no barrier from that side.", "centre": "Si3", "centre's_charge": 1.75, "centre's_neighbours": [{"atoms": "Si3–C8", "group": "CH₃, which leaves", "length_ang": 1.871, "bond_order": 0.78, "charge": -0.9}, {"atoms": "Si3–O2", "group": "O(Si)", "length_ang": 1.668, "bond_order": 0.68, "charge": -1.0, "hydrogen_bonds_accepted": 0, "angle_from_the_leaving_atom": 120}, {"atoms": "Si3–O4", "group": "O(Si)", "length_ang": 1.689, "bond_order": 0.66, "charge": -1.0, "hydrogen_bonds_accepted": 0, "angle_from_the_leaving_atom": 124}, {"atoms": "Si3–O6", "group": "O(Si)", "length_ang": 1.75, "bond_order": 0.55, "charge": -1.03, "hydrogen_bonds_accepted": 0, "angle_from_the_leaving_atom": 95}, {"atoms": "Si3–O9", "group": "O(O)", "length_ang": 1.931, "bond_order": 0.4, "charge": -0.48, "hydrogen_bonds_accepted": 2, "angle_from_the_leaving_atom": 86}], "other_changing_bonds": [{"atoms": "O9–H32", "length_ang": 1.562, "bond_order": 0.17}, {"atoms": "O11–H29", "length_ang": 1.164, "bond_order": 0.47}, {"atoms": "O13–H29", "length_ang": 1.262, "bond_order": 0.37}, {"atoms": "O13–H32", "length_ang": 1.022, "bond_order": 0.67}]}, {"point": "intermediate 1", "what": "an adduct", "molecules": "Si₄CH₁₃O₅⁻ + H₃O⁺ + 2 H₂O", "free_energy_at_25_C_kJ_per_mol": {"ωB97M-V": 110.5, "PBE0-D3(BJ)": 107.3, "r²SCAN-D4": 96.1, "LC-ωPBE-D3(BJ)": 112.3, "ωB97M-V in C-PCM": 115.9}, "energy_without_thermal_terms_by_ωB97M-V_kJ_per_mol": 31.8, "centre": "Si3", "centre's_charge": 1.75, "centre's_neighbours": [{"atoms": "Si3–C8", "group": "CH₃, which leaves", "length_ang": 1.875, "bond_order": 0.78, "charge": -0.9}, {"atoms": "Si3–O2", "group": "O(Si)", "length_ang": 1.766, "bond_order": 0.52, "charge": -1.02, "hydrogen_bonds_accepted": 0, "angle_from_the_leaving_atom": 95}, {"atoms": "Si3–O4", "group": "O(Si)", "length_ang": 1.708, "bond_order": 0.62, "charge": -0.97, "hydrogen_bonds_accepted": 1, "angle_from_the_leaving_atom": 118}, {"atoms": "Si3–O6", "group": "O(Si)", "length_ang": 1.692, "bond_order": 0.66, "charge": -1.0, "hydrogen_bonds_accepted": 0, "angle_from_the_leaving_atom": 128}, {"atoms": "Si3–O10", "group": "O(O)", "length_ang": 1.848, "bond_order": 0.48, "charge": -0.52, "hydrogen_bonds_accepted": 1, "angle_from_the_leaving_atom": 87}]}, {"point": "saddle 2", "what": "Between the two ends of its descents, C8–O9 forms, Si3–C8 breaks and O9–O10 breaks.", "unstable_mode_per_cm": "552i", "that_mode_mostly_changes": ["O9–O10", "C8–O9"], "free_energy_at_25_C_kJ_per_mol": {"ωB97M-V": 177.3, "PBE0-D3(BJ)": 164.5, "r²SCAN-D4": 122.7, "LC-ωPBE-D3(BJ)": 203.4, "ωB97M-V in C-PCM": 179.5}, "energy_without_thermal_terms_by_ωB97M-V_kJ_per_mol": 109.2, "centre": "Si3", "centre's_charge": 1.8, "centre's_neighbours": [{"atoms": "Si3–C8", "group": "CH₃, which leaves", "length_ang": 1.99, "bond_order": 0.56, "charge": -0.79}, {"atoms": "Si3–O2", "group": "O(Si)", "length_ang": 1.66, "bond_order": 0.69, "charge": -1.0, "hydrogen_bonds_accepted": 0, "angle_from_the_leaving_atom": 127}, {"atoms": "Si3–O4", "group": "O(Si)", "length_ang": 1.682, "bond_order": 0.66, "charge": -0.99, "hydrogen_bonds_accepted": 1, "angle_from_the_leaving_atom": 119}, {"atoms": "Si3–O6", "group": "O(Si)", "length_ang": 1.713, "bond_order": 0.58, "charge": -1.02, "hydrogen_bonds_accepted": 0, "angle_from_the_leaving_atom": 90}, {"atoms": "Si3–O9", "group": "O(O)", "length_ang": 1.749, "bond_order": 0.54, "charge": -0.48, "hydrogen_bonds_accepted": 1, "angle_from_the_leaving_atom": 71}], "other_changing_bonds": [{"atoms": "C8–O9", "length_ang": 2.182, "bond_order": 0.27}, {"atoms": "O9–O10", "length_ang": 1.737, "bond_order": 0.63}]}, {"point": "the products' complex", "molecules": "Si₄H₁₀O₄ + CH₄O + 3 H₂O", "free_energy_at_25_C_kJ_per_mol": {"ωB97M-V": -306.2, "PBE0-D3(BJ)": -305.4, "r²SCAN-D4": -308.6, "LC-ωPBE-D3(BJ)": -306.1, "ωB97M-V in C-PCM": -308.5}, "energy_without_thermal_terms_by_ωB97M-V_kJ_per_mol": -370.2, "centre": "Si3", "centre's_charge": 1.94, "centre's_neighbours": [{"atoms": "Si3–C8", "group": "CH₃(O), which leaves", "length_ang": 4.103, "bond_order": 0, "charge": -0.21}, {"atoms": "Si3–O2", "group": "O(Si)", "length_ang": 1.622, "bond_order": 0.72, "charge": -1.01, "hydrogen_bonds_accepted": 0}, {"atoms": "Si3–O4", "group": "O(Si)", "length_ang": 1.616, "bond_order": 0.73, "charge": -1.01, "hydrogen_bonds_accepted": 0}, {"atoms": "Si3–O6", "group": "O(Si)", "length_ang": 1.622, "bond_order": 0.73, "charge": -1.01, "hydrogen_bonds_accepted": 0}, {"atoms": "Si3–O9", "group": "OH", "length_ang": 1.628, "bond_order": 0.76, "charge": -0.91, "hydrogen_bonds_accepted": 1}]}], "barrier": {"at_25_C_kJ_per_mol": {"ωB97M-V": 177.3, "PBE0-D3(BJ)": 164.5, "r²SCAN-D4": 122.7, "LC-ωPBE-D3(BJ)": 203.4, "ωB97M-V in C-PCM": 179.5}, "range_over_the_methods_kJ_per_mol": 80.7, "that_range_as_percent_of_ωB97M-V's_barrier": 46, "by_ωB97M-V_it_runs": "from the separate reactants to saddle 2", "its_parts_by_ωB97M-V_kJ_per_mol": {"energy_in_a_vacuum": 58.8, "the_continuum": 50.4, "zero_point_energy": 6.2, "thermal_enthalpy": -4.5, "minus_T_times_entropy": 66.4}, "the_same_rise_by_the_structures'_B3LYP-D4_kJ_per_mol": 166.3}, "rates": [{"celsius": 25, "barrier_by_ωB97M-V_kJ_per_mol": 177.3, "log10_of_the_rate_per_second_with_1_mol_per_L_of_etchant": {"ωB97M-V": -18.3, "PBE0-D3(BJ)": -16.0, "r²SCAN-D4": -8.7, "LC-ωPBE-D3(BJ)": -22.8, "ωB97M-V in C-PCM": -18.7}, "log10_of_the_dilute_rate_constant_from_the_separate_reactants_by_ωB97M-V_L_per_mol_s": -18.3}, {"celsius": 80, "barrier_by_ωB97M-V_kJ_per_mol": 189.1, "log10_of_the_rate_per_second_with_1_mol_per_L_of_etchant": {"ωB97M-V": -15.1, "PBE0-D3(BJ)": -13.2, "r²SCAN-D4": -7.0, "LC-ωPBE-D3(BJ)": -19.0, "ωB97M-V in C-PCM": -15.4}}], "another_path": {"mechanism": "oxidation in one step", "points": ["the reactants' complex", {"point": "saddle 3", "what": "Between the two ends of its descents, Si3–O10 forms, C8–O10 forms, Si3–C8 breaks, O9–O10 breaks, H27 moves from O10 to O11, H28 moves from O11 to O13 and H32 moves from O13 to O9.", "unstable_mode_per_cm": "542i", "that_mode_mostly_changes": ["O9–O10", "C8–O10"], "free_energy_at_25_C_kJ_per_mol": {"ωB97M-V": 178.1, "PBE0-D3(BJ)": 161.7, "r²SCAN-D4": 123.5, "LC-ωPBE-D3(BJ)": 197.5, "ωB97M-V in C-PCM": 182.2}, "energy_without_thermal_terms_by_ωB97M-V_kJ_per_mol": 119.0, "centre": "Si3", "centre's_charge": 1.79, "centre's_neighbours": [{"atoms": "Si3–C8", "group": "CH₃, which leaves", "length_ang": 2.007, "bond_order": 0.56, "charge": -0.81}, {"atoms": "Si3–O2", "group": "O(Si)", "length_ang": 1.662, "bond_order": 0.67, "charge": -1.02, "hydrogen_bonds_accepted": 0, "angle_from_the_leaving_atom": 96}, {"atoms": "Si3–O4", "group": "O(Si)", "length_ang": 1.667, "bond_order": 0.66, "charge": -1.01, "hydrogen_bonds_accepted": 0, "angle_from_the_leaving_atom": 93}, {"atoms": "Si3–O6", "group": "O(Si)", "length_ang": 1.751, "bond_order": 0.56, "charge": -0.99, "hydrogen_bonds_accepted": 1, "angle_from_the_leaving_atom": 163}, {"atoms": "Si3–O10", "group": "O(O)", "length_ang": 1.72, "bond_order": 0.6, "charge": -0.49, "hydrogen_bonds_accepted": 1, "angle_from_the_leaving_atom": 74}], "other_changing_bonds": [{"atoms": "C8–O10", "length_ang": 2.264, "bond_order": 0.2}, {"atoms": "O9–O10", "length_ang": 1.674, "bond_order": 0.73}, {"atoms": "O9–H32", "length_ang": 1.052, "bond_order": 0.61}, {"atoms": "O13–H32", "length_ang": 1.472, "bond_order": 0.23}], "other_imaginary_modes_counted_as_real_per_cm": ["7i"]}, "the products' complex"], "barrier_at_25_C_kJ_per_mol": {"ωB97M-V": 178.1, "PBE0-D3(BJ)": 161.7, "r²SCAN-D4": 123.5, "LC-ωPBE-D3(BJ)": 197.5, "ωB97M-V in C-PCM": 182.2}}, "net_reaction": {"about": "That bond's reaction with the neutral reagent, between separate molecules in the continuum with no explicit water, each at 1 mol/L but for water, which is pure. The path's own products may differ from these, as by taking up water. Against eight measured equilibria, ωB97M-V's net reactions are 28 kJ/mol (109%) too favourable for the four in which HF replaces a borate's OH, and 6 (47%) off on average for the rest.", "smiles": "C[Si](O[SiH3])(O[SiH3])O[SiH3] + OO >> CO[Si](O[SiH3])(O[SiH3])O[SiH3] + O", "free_energy_at_25_C_kJ_per_mol": {"ωB97M-V": -322.6, "PBE0-D3(BJ)": -315.7, "r²SCAN-D4": -318.9, "LC-ωPBE-D3(BJ)": -321.5, "CCSD(T)": -332.7, "ωB97M-V in C-PCM": -323.7}, "energy_without_thermal_terms_by_ωB97M-V_kJ_per_mol": -341.7}, "other_saddles_or_held_points": {"about": "These are the structures' own B3LYP-D4 energies, with no thermal terms, above the reactants' complex. None is on the paths above.", "list": [{"between": ["an adduct", "a side reaction's product"], "is_a_saddle": true, "energy_kJ_per_mol": 95.5, "changing_bonds_ang": ["Si–O 2.43", "O–H 1.20", "O–H 1.21"]}, {"between": ["the reactants' complex", "an adduct"], "is_a_saddle": true, "energy_kJ_per_mol": 110.3, "changing_bonds_ang": ["Si–O 1.96", "O–H 1.33", "O–H 1.06", "O–H 1.12", "O–H 1.45"]}]}, "starts_in_the_search": 6766, "series": ["Si–CH₃, with OH or OSiH₃ on the centre, in which what changes is the number of OSiH₃ groups on the centre", "Si(OSiH₃)₃–CH₃ with each etchant"], "structures_ang": {"the separate cluster": ["C -0.436 2.514 -1.015", "Si -0.142 0.832 -0.345", "O -1.552 0.116 0.077", "Si -2.288 -0.923 1.121", "O 0.814 0.897 0.982", "Si 1.932 0.108 1.898", "O 0.594 -0.116 -1.459", "Si 0.783 -1.652 -2.021", "H 0.515 2.979 -1.320", "H -0.908 3.155 -0.255", "H -1.099 2.469 -1.893", "H -1.984 -0.538 2.520", "H -1.806 -2.304 0.877", "H -3.748 -0.852 0.884", "H 2.375 1.025 2.972", "H 1.325 -1.108 2.493", "H 3.090 -0.284 1.059", "H -0.543 -2.267 -2.273", "H 1.557 -1.586 -3.281", "H 1.519 -2.465 -1.022"], "the reactants' complex": ["Si 1.861 -2.434 -0.872", "O 1.185 -0.981 -0.408", "Si 0.019 0.004 -1.039", "O 0.073 -0.149 -2.657", "Si 0.526 0.323 -4.167", "O -1.438 -0.596 -0.564", "Si -2.713 -1.385 -1.281", "C 0.253 1.717 -0.438", "O 0.944 -1.364 2.831", "O 1.800 -0.369 2.240", "O -1.495 -0.450 2.315", "O 1.250 2.189 3.155", "O -1.475 2.200 3.007", "H 0.784 -3.407 -1.167", "H 2.697 -2.226 -2.075", "H 2.689 -2.900 0.260", "H 1.778 -0.374 -4.541", "H 0.743 1.789 -4.188", "H -0.555 -0.042 -5.111", "H -3.692 -1.673 -0.211", "H -3.321 -0.517 -2.315", "H -2.241 -2.646 -1.899", "H 1.246 2.097 -0.727", "H 0.171 1.756 0.658", "H -0.515 2.379 -0.867", "H 0.021 -0.997 2.670", "H 1.689 -0.525 1.273", "H -1.548 0.514 2.531", "H -1.573 -0.499 1.343", "H 1.456 1.278 2.840", "H 1.598 2.229 4.059", "H -1.725 2.777 2.270", "H -0.490 2.283 3.076"], "saddle 1": ["Si -0.821 -1.263 -2.624", "O 0.257 -1.054 -1.417", "Si 0.496 -0.621 0.175", "O -0.568 -1.327 1.280", "Si -0.448 -2.719 2.152", "O 1.703 -1.859 0.446", "Si 2.395 -2.934 -0.564", "C 1.643 0.799 0.589", "O -0.877 0.727 0.015", "O -2.202 0.165 -0.160", "O -0.815 4.360 0.213", "O -1.208 2.524 1.965", "O -0.725 2.741 -1.583", "H -0.093 -1.877 -3.765", "H -1.916 -2.181 -2.220", "H -1.403 0.020 -3.088", "H 0.653 -2.662 3.144", "H -0.275 -3.913 1.290", "H -1.732 -2.858 2.886", "H 3.151 -2.273 -1.663", "H 3.357 -3.751 0.222", "H 1.414 -3.865 -1.183", "H 1.241 1.799 0.371", "H 2.589 0.671 0.039", "H 1.887 0.756 1.663", "H -1.598 4.932 0.128", "H -2.175 -0.548 0.514", "H -1.061 1.777 1.317", "H -0.761 3.643 -0.702", "H -0.981 3.724 1.002", "H -0.498 2.442 2.621", "H -0.763 1.880 -1.033", "H 0.137 2.747 -2.031"], "intermediate 1": ["Si 3.328 -1.341 0.202", "O 1.798 -0.889 0.506", "Si 0.209 -0.652 -0.228", "O 0.197 0.978 0.283", "Si 1.280 1.682 1.338", "O -0.475 -1.718 0.894", "Si 0.194 -2.575 2.134", "C 0.780 -1.038 -1.971", "O -2.563 -0.449 0.047", "O -1.492 -0.495 -0.935", "O -3.309 2.095 0.694", "O -1.375 2.709 -0.844", "O -2.148 1.279 -2.800", "H 4.010 -0.405 -0.733", "H 3.393 -2.703 -0.394", "H 4.087 -1.354 1.480", "H 1.311 0.992 2.645", "H 2.643 1.793 0.771", "H 0.752 3.055 1.539", "H 1.239 -3.515 1.662", "H -0.914 -3.367 2.725", "H 0.756 -1.699 3.188", "H 1.668 -0.432 -2.212", "H 0.023 -0.870 -2.749", "H 1.086 -2.098 -2.022", "H -2.212 -1.077 0.718", "H -1.544 1.222 -3.556", "H -3.145 2.307 1.627", "H -3.078 1.137 0.592", "H -0.714 2.043 -0.446", "H -1.674 2.266 -1.726", "H -2.186 2.617 -0.213", "H -1.927 0.500 -2.215"], "saddle 2": ["Si 0.483 -2.129 1.498", "O 0.981 -0.724 0.829", "Si 0.607 0.608 -0.089", "O 0.793 0.343 -1.739", "Si 2.170 0.489 -2.653", "O 2.143 1.339 0.115", "Si 3.390 1.031 1.130", "C -0.279 2.279 0.529", "O -1.125 0.362 -0.077", "O -1.668 -1.207 -0.588", "O -1.512 -0.400 -3.046", "O -2.656 0.428 2.308", "O -3.988 -1.209 0.582", "H 1.484 -2.508 2.527", "H -0.838 -1.994 2.159", "H 0.419 -3.210 0.484", "H 1.816 -0.040 -3.993", "H 2.588 1.903 -2.791", "H 3.283 -0.316 -2.097", "H 4.400 2.102 0.935", "H 2.957 1.047 2.551", "H 4.036 -0.276 0.848", "H 0.174 2.991 -0.179", "H 0.146 2.399 1.537", "H -1.358 2.455 0.565", "H -1.764 -1.002 -1.575", "H -2.206 -0.072 3.007", "H -0.632 -0.064 -2.755", "H -4.217 -2.084 0.934", "H -2.015 0.446 1.564", "H -2.601 -1.228 -0.176", "H -3.690 -0.677 1.361", "H -1.322 -1.084 -3.706"], "the products' complex": ["Si -2.591 -1.205 -0.671", "O -1.266 -0.299 -0.312", "Si -0.350 1.010 -0.593", "O -0.040 1.711 0.829", "Si 0.785 2.547 1.975", "O -1.158 2.024 -1.567", "Si -2.151 3.326 -1.739", "C 0.714 -1.396 2.555", "O 1.022 0.588 -1.362", "O 1.627 -1.917 1.592", "O 3.030 -0.185 0.124", "O 0.319 -3.314 -0.333", "O 0.835 -1.897 -2.629", "H -2.366 -1.963 -1.924", "H -2.827 -2.141 0.451", "H -3.768 -0.318 -0.840", "H 0.206 2.222 3.298", "H 0.655 4.000 1.714", "H 2.217 2.163 1.947", "H -3.545 2.859 -1.923", "H -1.717 4.087 -2.933", "H -2.068 4.185 -0.533", "H -0.108 -0.845 2.073", "H 0.288 -2.202 3.176", "H 1.267 -0.706 3.209", "H 1.821 0.334 -0.802", "H 2.547 -0.813 0.732", "H 3.358 0.526 0.696", "H 0.885 -0.980 -2.277", "H 1.133 -2.449 0.917", "H 0.686 -4.204 -0.445", "H 0.497 -2.851 -1.190", "H 0.063 -1.896 -3.216"], "saddle 3": ["Si 1.213 -2.627 -0.234", "O 0.751 -1.215 -0.938", "Si 0.723 0.382 -0.482", "O 1.920 1.289 -1.205", "Si 2.451 2.028 -2.566", "O 1.674 0.202 0.976", "Si 3.278 0.501 1.228", "C -0.675 0.950 -1.806", "O -0.468 0.747 2.117", "O -0.642 0.848 0.455", "O -2.871 -1.077 0.261", "O -5.393 0.021 0.553", "O -1.700 -1.395 2.628", "H 0.487 -2.850 1.041", "H 2.672 -2.646 0.035", "H 0.882 -3.722 -1.177", "H 2.310 1.130 -3.740", "H 3.883 2.363 -2.375", "H 1.688 3.275 -2.819", "H 4.124 -0.160 0.207", "H 3.569 1.955 1.241", "H 3.610 -0.059 2.561", "H -1.673 0.504 -1.735", "H -0.754 2.041 -1.883", "H -0.192 0.546 -2.714", "H 0.512 0.515 2.056", "H -2.243 -0.342 0.135", "H -2.229 -1.447 1.783", "H -3.756 -0.652 0.347", "H -5.445 0.622 1.313", "H -5.666 0.564 -0.203", "H -0.964 -0.151 2.352", "H -1.078 -2.140 2.590"]}, "run_times": ["search by a learned potential (OrbMol-v2) plus a model of solvation (33 atoms): 1,002 s on 32 vCPUs (Intel Xeon).", "convergence of saddles, with the descents to their ends, by B3LYP-D4 in C-PCM water, in PySCF, 8 runs (33 atoms): 96 to 1,527 s each on 16 vCPUs (AMD EPYC, Intel Xeon).", "relaxation of the lowest candidates by B3LYP-D4 in C-PCM water, in PySCF, 3 runs (33 atoms): 607 to 687 s each on 16 vCPUs (AMD EPYC, Intel Xeon).", "vibrations by B3LYP-D4 in C-PCM water, in PySCF, 6 runs (33 atoms): 851 to 1,321 s each on 32 vCPUs (AMD EPYC, Intel Xeon).", "search by a learned potential (OrbMol-v2) plus a model of solvation, 3 runs (13 to 21 atoms): 121 to 353 s each on 16 vCPUs (AMD EPYC).", "relaxation of the lowest candidates by B3LYP-D4 in C-PCM water, in PySCF, 2 runs (20 to 21 atoms): 205 to 227 s each on 8 vCPUs (AMD EPYC).", "vibrations by B3LYP-D4 in C-PCM water, in PySCF, 2 runs (20 to 21 atoms): 328 to 472 s each on 16 vCPUs (AMD EPYC).", "relaxation of the lowest candidates by B3LYP-D4 in C-PCM water, in PySCF, 3 runs (3 to 13 atoms): 17 to 130 s each on 4 vCPUs (AMD EPYC).", "vibrations by B3LYP-D4 in C-PCM water, in PySCF, 3 runs (3 to 13 atoms): 7 to 184 s each on 4 vCPUs (AMD EPYC, Intel Xeon).", "search by a learned potential (OrbMol-v2) plus a model of solvation, 2 runs (3 to 4 atoms): 10 to 60 s each on 4 vCPUs (AMD EPYC).", "def2-TZVPD single points in PySCF, in four functionals in SMD water, and in ωB97M-V also in C-PCM and a vacuum, 6 runs (33 atoms): 801 to 1,820 s each on 8 vCPUs (AMD EPYC).", "def2-TZVPD single points in PySCF, in four functionals in SMD water, and in ωB97M-V also in C-PCM and a vacuum, 5 runs (3 to 21 atoms): 18 to 458 s each on 4 vCPUs (AMD EPYC, Intel Xeon)."]}